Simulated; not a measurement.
{"formula": "Ba10SrCa6", "space_group": "C2/m", "property": "Bader charges", "method": {"name": "r²SCAN, with Bader's analysis of the density", "program": "our DFT code", "known_error": "In our tests on over 100 crystals, our DFT code's and VASP's mean charges of an element differed by 0.01 e in the median, and by about 0.3 e at most, in perchlorates, where our DFT code's match a calculation with all the electrons."}, "notes": ["Sites are numbered by element in the order of the structure's list, and are given only where an element's atoms differ by 0.05 e or more.", "A Bader charge is not an oxidation state: in a salt it's usually smaller, and in an alloy it also counts how the atoms share the space.", "Our own script averages the atoms' charges, and gives any maximum of the density on a bond between two like atoms of a non-metal or metalloid to those atoms.", "Electrons between the atoms, as in an electride, count as an atom's unless the density has a maximum there."], "caution": "The crystal's structure or ground state is in some doubt; see the notes after the results.", "structure": {"cell": {"a": 11.521, "b": 20.741, "c": 8.324, "beta": 92.37}, "sites": [["Ba", "4g", 0, 0.3355, 0], ["Ba", "4h", 0, 0.3305, 0.5], ["Ba", "4i", 0.3046, 0, 0.3326], ["Ba", "8j", 0.1518, 0.149, 0.6659], ["Sr", "2a", 0, 0, 0], ["Ca", "4i", 0.3563, 0, 0.8409], ["Ca", "8j", 0.1726, 0.1762, 0.1551]], "relaxed_in": "r²SCAN", "starting_structure": "a calculated one from the Alexandria database"}, "values": {"mean_charges_e": {"Ba": 0.45, "Sr": 0.52, "Ca": -0.84}, "charges_of_unlike_sites_e": {"Ba1": 0.3, "Ba2": 0.37, "Ba3": 0.57, "Ba4": 0.51}, "mean_basin_volumes_Å3": {"Ba": 52.1, "Sr": 50.8, "Ca": 70.2}}, "ground_state": {"method": "r²SCAN", "program": "our DFT code", "energy_above_hull_meV_per_atom": 51, "magnetic_order": "antiferromagnetic"}, "notes_on_the_results": {"notes": ["The remaining notes are on the crystal's structure and ground state.", "The crystal's relaxation began in space group P-31m with 17 atoms in the primitive cell, and didn't keep that symmetry.", "DFT often gives a metal weak moments that the real one lacks, so this one's may not be real."]}, "run_times": {"this_property": ["Our DFT code, r²SCAN single point with Bader charges, with its SCF unconverged (34 atoms, 48 k-points, spin-polarised): 29 min on 16 vCPUs (Intel Xeon).", "Our DFT code, r²SCAN single point with Bader charges (34 atoms, 48 k-points, spin-polarised): 25 min on 32 vCPUs (Intel Xeon).", "Together these used 21 vCPU-hours."]}}